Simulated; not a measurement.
{"formula": "Nd3TaO7", "space_group": "Cmcm", "property": "refractive index and optical absorption", "method": {"name": "r²SCAN by independent particles, moved to HSE06's gap, without excitons, local fields, phonons or spin–orbit coupling", "program": "our DFT code"}, "notes": ["The 4f electrons of Nd are held in the core, so every transition from or to them is missing, and the real crystal can absorb light below these onsets.", "The onsets share the error of HSE06's gap. In our tests on 35 oxides of early transition metals to which it gave over 4 eV, HSE06's gap was always wider than the measured one, mostly an edge of absorption, by 1.0 eV on average.", "Coordinates of k are in the reciprocal axes of the conventional cell.", "The remaining notes are on the crystal's structure and ground state.", "Nd is calculated as trivalent, with its 4f electrons held in the core, so their moment and levels are left out. Its PAW file is pslibrary's, regenerated with an added f projector that was set by agreement with VASP.", "The gap in r²SCAN is usually too narrow, but the 4f levels that are left out, above all Pr's and Tb's, can really lie inside a wide gap, and make the real one narrower still.", "The ground state's values with spin–orbit coupling are our DFT code's without it, plus the changes that VASP finds in r²SCAN, since our DFT code can't add it with our PAW files that hold 4f electrons in the core."], "caution": "Some of these results are doubtful; see the notes after them.", "values": {"refractive_index_at_long_wavelengths": 2.05, "electronic_permittivity": 4.18, "refractive_index_at_589_nm": 2.09, "refractive_index_at_589_nm_by_polarisation": {"along a": 2.1, "along b": 2.09, "along c": 2.07}, "birefringence_at_long_wavelengths": 0.023, "birefringence_at_589_nm": 0.025, "abbe_number": 37, "onset_of_direct_absorption_at_1_per_μm_eV": 5.33, "onset_above_band_gap_eV": 0.36, "onset_of_direct_absorption_at_10_per_μm_eV": 5.69, "direct_absorption_at_589_nm_per_μm": 0, "efficiency_of_an_ideal_solar_cell_0.5_μm_thick_by_direct_absorption_percent": 0.0}, "structure": {"cell": {"a": 10.979, "b": 7.499, "c": 7.671}, "sites": [["Nd", "4a", 0, 0, 0], ["Nd", "8g", 0.2262, 0.2969, 0.25], ["Ta", "4b", 0, 0.5, 0], ["O", "4c", 0, 0.4307, 0.25], ["O", "8g", 0.131, 0.0235, 0.25], ["O", "16h", 0.1259, 0.3133, 0.5351]], "relaxed_in": "r²SCAN", "starting_structure": "a calculated one from the Materials Project"}, "ground_state": {"method": "r²SCAN", "program": "our DFT code", "energy_above_hull_meV_per_atom": 7, "magnetic_order_without_4f_moments": "none"}, "notes_on_the_results": {"notes": ["Every transition is moved up by 1.02 eV, which makes the least direct gap 4.97 eV, as in HSE06. That is also its band gap.", "The transition across r²SCAN's least direct gap, at the zone-boundary point k = (1, 0, 0), is forbidden or nearly so: its Kane energy 2|p|²/m is under 0.01 eV. The first transition at that point whose mean Kane energy is 1 eV or more lies 1.29 eV higher.", "Direct absorption that is under 1 per μm, but can still matter in a thick piece, begins at the least direct gap of 4.97 eV.", "Some polarisation reaches 1 per μm at 5.25 eV, and at 5.48 eV all of them do, a spread of 0.23 eV. By axis, it is first reached at 5.48 eV along a, 5.31 eV along b and 5.25 eV along c.", "Up to 12 eV, the mean ε₂, smoothed, has peaks of 5.5 at 7.1 eV and 6.3 at 10.4 eV.", "Spin–orbit coupling, which is left out, narrows the least direct gap by an estimated 0.06 eV, and may move the onsets by as much.", "The remaining notes are on the crystal's structure and ground state.", "The crystal lies 7 meV per atom above another structure of this formula, in space group Pnma."], "on_the_method": {"known_error": "We have no test with 4f electrons held in the core, and in our tests on 54 other crystals with direct gaps over 1.2 eV, it missed the refractive index measured below the gap by 3% on average."}}, "run_times": {"this_property": ["Our DFT code, HSE06 single point with band energies (22 atoms, 3×3×3 k-mesh, bands at 8 k-points): 4.0 min on 16 vCPUs (AMD EPYC).", "Our DFT code, r²SCAN single point with independent-particle optics, 2 runs (22 atoms, 60 k-points): 33 s (1 k-point for the optics, 79 empty bands) and 13 min (108 empty bands) on 4 vCPUs (AMD EPYC).", "Together these used 2.0 vCPU-hours."]}}